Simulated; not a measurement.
{"formula": "NbNi2B2", "space_group": "Cmc2_1", "property": "orbital make-up of the electronic states", "method": {"name": "r²SCAN, with Löwdin's projections of the states", "program": "our DFT code", "known_error": "In our tests on 61 crystals, our DFT code and VASP agreed within 0.05 eV on a centre and 1 point on a share nine times in ten, but another choice of orbitals often changes a share by 10 to 60% of itself, and typically moves a centre by 0.1 eV, or by 0.3 for an early metal's d and 0.7 for a metal's p."}, "notes": ["Our DFT code projects the states on free atoms' orbitals, made orthogonal by Löwdin's method, and our own script averages over energy, so counts and shares are approximate.", "A shell's centre is the mean energy of the middle 80% of its filled states, over all its element's atoms, and its marks are the means around their 10% and 90% points. Its count includes its share of the bonds, so a formally empty shell has one too.", "Energies are from the Fermi level, and states are counted down to −12 eV, or −17 for Nb 4d and B 2p. A shell may have gaps between its marks, so its centre is a mean and needn't be a level. Weight in a distant band can pull a mark far out, and the centre too.", "Densities of states are of both spins, and are converged to about 5%, except beside narrow peaks and in dips. Those at the Fermi level are averaged over about 0.1 eV, so beside a steep edge they take in its tail.", "The rest of the states lies in shells that aren't named, such as most elements' outer s, or in no orbital, as between the atoms. Most metals' empty p shells aren't projected on, so their neighbours' counts and shares take in part of that weight."], "caution": "The crystal's structure or ground state is in some doubt; see the notes after the results.", "structure": {"cell": {"a": 3.239, "b": 9.597, "c": 6.261}, "sites": [["Nb", "4a", 0, 0.0847, 0], ["Ni", "4a", 0, 0.1887, 0.3924], ["Ni", "4a", 0, 0.3813, 0.1516], ["B", "4a", 0, 0.2601, 0.699], ["B", "4a", 0, 0.4332, 0.8097]], "relaxed_in": "r²SCAN", "starting_structure": "a calculated one from the Alexandria database"}, "values": {"filled_shells": {"Nb 4d": {"electrons_per_atom": 4.1, "centre_eV": -3.14, "lower_mark_eV": -7.4, "upper_mark_eV": -0.5}, "Ni 3d": {"electrons_per_atom": 8.7, "centre_eV": -2.73, "lower_mark_eV": -4.9, "upper_mark_eV": -0.9}, "B 2p": {"electrons_per_atom": 2.7, "centre_eV": -4.47, "lower_mark_eV": -8.0, "upper_mark_eV": -1.2}}, "states_at_the_fermi_level_per_eV_per_atom": 0.51, "mean_states_per_eV_per_atom_in_ranges_from_the_fermi_level": {"−1.5 to 0 eV": 0.73, "−0.3 to 0 eV": 0.64, "0 to 0.3 eV": 0.36, "0 to 1.5 eV": 0.4}, "shares_at_the_fermi_level_percent": {"Ni 3d": 48, "Nb 4d": 33, "B 2p": 15, "the rest": 4}, "states_at_the_fermi_level_per_eV_per_atom_of_its_element": {"Nb 4d": 0.84, "Ni 3d": 0.62, "B 2p": 0.19}}, "ground_state": {"method": "r²SCAN", "program": "our DFT code", "energy_above_hull_meV_per_atom": 29, "magnetic_order": "none"}, "notes_on_the_results": {"notes": ["Within 1.5 eV of the Fermi level the density of states, per eV and atom and averaged over about 0.1 eV, is highest (1.48) at the lower end of that range. Within 1.5 eV of the Fermi level it is lowest (0.23) at the upper end of that range.", "The remaining notes are on the crystal's structure and ground state.", "Another structure of this formula, one from Alexandria in space group I4/mmm, lies 16 meV per atom below the crystal."]}, "run_times": {"this_property": ["Our DFT code, r²SCAN single point with density of states (10 atoms, 864 k-points, 4,851-point k-mesh for the density of states): 60 s on 16 vCPUs (Intel Xeon)."]}}